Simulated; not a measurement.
{"material": "In(101) on HfSi₂(101) (C49 structure)", "family": "metal films on silicides and a germanide", "design": {"metal": "In(101)", "substrate": "HfSi2(101)"}, "interface": "In(101) on HfSi₂(101) (C49 structure)", "metal_structure": "body-centred tetragonal", "model": "A clean film on a clean face, at 0 K. It is strained to a common cell with at least six of its atoms to a layer, and never to a smaller one or a multiple of that, even where the two lattices match, so it usually meets the face at many different sites. The work of adhesion is the work to part them, or twice the metal's surface energy if that is less. The contact angle follows from it by the Young–Dupré equation.", "method": "r²SCAN+rVV10 with PAW at 450 eV, in the DFT code. The learned potential PET-MAD searched for the face's reconstruction and the film's placing, and DFT relaxed the lowest that it found, with the ceramic's lower half held and the film's outer layers rigid. There is no dipole correction. Each material's crystal and surface energy, and an insulator's band edges, were calculated once beforehand, and aren't among this design's timed runs.", "check_against_measurements": {"summary": "No measurement of wetting was found for these crystals, so the values are unchecked. On insulating oxides and halides, the same method's changes were 0.73 J/m² off, against 0.84 for predicting none.", "properties": {}}, "known_limit": "The work to part is the strained film's, while the metal's surface energy is the unstrained one. The contact angle, the cap on the work of adhesion and any interface energy therefore mix the two, and may be biased where the strain changes the film's area by over 5%, as it does in this cell. The size of that bias wasn't calculated.", "caution": "Some of these results are doubtful; see the notes after them.", "work_of_adhesion_J_per_m2": 1.03, "work_to_part_J_per_m2": 1.43, "work_to_part_before_sides_relax_J_per_m2": 1.78, "work_to_part_by_PET_MAD_J_per_m2": 1.17, "given_back_as_sides_relax_J_per_m2": {"film": 0.27, "ceramic": 0.09}, "contact_angle_degrees": 0, "metal_surface_energy_J_per_m2": 0.52, "ceramic_surface_energy_mean_of_both_faces_J_per_m2": 1.95, "first_layer_above_highest_ceramic_atom_angstrom": 1.96, "first_layer_to_nearest_ceramic_atom": {"In–Hf": {"least_angstrom": 2.93, "mean_angstrom": 3.35, "film_atoms": 15, "film_atoms_near_the_least": 11, "near_means_within_angstrom": 0.35}, "In–Si": {"least_angstrom": 2.69, "mean_angstrom": 2.95, "film_atoms": 15, "film_atoms_near_the_least": 13, "near_means_within_angstrom": 0.35}}, "in_the_top_angstrom_of_a_cell_of_the_bare_face": "4 Si and 2 Hf", "area_angstrom2": 149.7, "film_principal_strains": [0.048, 0.0026], "angle_as_laid_between_film_shortest_in_plane_bond_and_face_shortest_repeat_degrees": 59.4, "k_mesh": [3, 2, 1], "crystals": ["HfSi₂ is indexed in Cmcm, with a = 3.652 Å, b = 14.527 Å, c = 3.636 Å, as DFT relaxed it. It started from the Crystallography Open Database's entry 1538646, which PET-MAD relaxed first."], "structure_relaxed_by_PET_MAD": {"cell_angstrom": [[-10.306, 0.0, 0.0], [-5.153, -14.527, 0.0], [0.0, 0.0, 29.183]], "elements": ["Hf", "Hf", "Hf", "Hf", "Si", "Si", "Si", "Si", "Si", "Si", "Si", "Si", "Hf", "Hf", "Si", "Si", "Si", "Si", "Hf", "Hf", "Si", "Si", "Si", "Si", "Hf", "Hf", "Hf", "Hf", "Si", "Si", "Si", "Si", "Si", "Si", "Si", "Si", "Hf", "Hf", "Hf", "Hf", "Si", "Si", "Si", "Si", "Si", "Si", "Si", "Si", "Hf", "Hf", "Hf", "Hf", "Si", "Si", "Si", "Si", "Si", "Si", "Si", "Si", "Hf", "Hf", "Hf", "Hf", "Si", "Si", "Si", "Si", "Si", "Si", "Si", "Si", "Hf", "Hf", "Si", "Si", "Si", "Si", "Hf", "Hf", "Si", "Si", "Si", "Si", "In", "In", "In", "In", "In", "In", "In", "In", "In", "In", "In", "In", "In", "In", "In", "In", "In", "In", "In", "In", "In", "In", "In", "In", "In", "In", "In", "In", "In", "In", "In", "In", "In", "In", "In", "In", "In", "In", "In", "In", "In", "In", "In", "In", "In", "In", "In", "In", "In", "In", "In", "In", "In", "In", "In", "In", "In", "In", "In", "In"], "positions_angstrom": [[-9.651, -5.792, 5.807], [-4.498, -5.792, 5.807], [-7.074, -1.471, 5.807], [-1.922, -1.471, 5.807], [-9.644, -0.681, 5.5], [-4.491, -0.681, 5.5], [-7.067, -6.581, 5.5], [-12.22, -6.581, 5.5], [-9.581, -10.792, 5.818], [-4.428, -10.792, 5.818], [-7.005, -10.997, 5.82], [-12.158, -10.997, 5.82], [-8.407, -13.024, 6.955], [-13.56, -13.024, 6.955], [-8.412, -8.145, 6.636], [-3.259, -8.145, 6.636], [-8.357, -3.638, 6.901], [-3.204, -3.638, 6.901], [-5.831, -8.766, 6.955], [-10.984, -8.766, 6.955], [-5.835, -13.646, 6.636], [-10.988, -13.646, 6.636], [-5.781, -3.625, 6.9], [-10.934, -3.625, 6.9], [-7.046, -5.776, 8.207], [-12.198, -5.776, 8.207], [-9.622, -1.487, 8.206], [-4.469, -1.487, 8.206], [-7.019, -0.695, 8.241], [-1.866, -0.695, 8.241], [-9.595, -6.57, 8.241], [-4.442, -6.57, 8.241], [-7.079, -10.893, 8.236], [-12.232, -10.893, 8.236], [-9.656, -10.898, 8.235], [-4.503, -10.898, 8.235], [-5.772, -12.995, 9.508], [-10.925, -12.995, 9.508], [-8.348, -8.795, 9.508], [-3.195, -8.795, 9.508], [-5.772, -8.04, 9.508], [-10.925, -8.04, 9.508], [-8.348, -13.75, 9.508], [-13.501, -13.75, 9.508], [-5.772, -3.636, 9.508], [-10.925, -3.636, 9.508], [-8.348, -3.628, 9.508], [-3.195, -3.628, 9.508], [-9.647, -5.756, 10.85], [-4.505, -5.758, 10.841], [-7.092, -1.506, 10.829], [-1.94, -1.516, 10.83], [-9.694, -0.723, 10.779], [-4.542, -0.706, 10.765], [-7.097, -6.534, 10.792], [-12.226, -6.467, 10.767], [-9.63, -10.886, 10.809], [-4.468, -10.898, 10.811], [-7.04, -10.882, 10.786], [-12.212, -10.887, 10.797], [-8.325, -12.987, 12.014], [-13.478, -13.026, 12.001], [-5.73, -8.792, 12.062], [-10.924, -8.807, 12.074], [-8.323, -8.117, 12.239], [-3.187, -7.964, 12.136], [-5.75, -13.635, 12.265], [-10.9, -13.616, 12.264], [-8.357, -3.641, 12.108], [-3.223, -3.633, 12.118], [-5.79, -3.63, 12.124], [-10.928, -3.617, 12.145], [-7.06, -5.846, 13.312], [-12.23, -5.791, 13.298], [-7.084, -0.601, 13.514], [-1.968, -0.632, 13.47], [-7.064, -10.846, 13.289], [-12.13, -11.035, 13.302], [-9.628, -1.423, 13.281], [-4.515, -1.413, 13.233], [-9.703, -6.705, 13.545], [-4.514, -6.574, 13.57], [-9.624, -10.978, 13.316], [-4.522, -11.076, 13.313], [-20.772, -15.84, 16.021], [-19.111, -13.425, 15.154], [-16.996, -8.529, 15.161], [-15.812, -5.418, 16.079], [-13.65, -3.563, 15.023], [-16.233, -15.344, 15.951], [-16.558, -11.823, 15.697], [-13.439, -9.005, 14.765], [-12.165, -6.452, 16.199], [-10.632, -3.726, 15.095], [-13.953, -13.433, 15.177], [-21.757, -11.874, 15.906], [-20.088, -9.107, 15.419], [-18.972, -5.916, 16.02], [-17.833, -3.154, 14.881], [-20.07, -12.494, 18.337], [-18.493, -9.682, 18.168], [-17.067, -6.929, 18.437], [-14.543, -3.586, 18.29], [-18.277, -15.307, 18.195], [-16.804, -12.455, 18.522], [-15.001, -9.528, 17.416], [-13.837, -6.895, 18.551], [-11.236, -3.67, 18.222], [-14.697, -15.326, 18.438], [-13.565, -12.303, 18.267], [-11.676, -9.591, 18.18], [-20.441, -6.822, 18.465], [-18.05, -3.614, 18.208], [-21.912, -15.153, 18.492], [-22.362, -13.703, 20.984], [-20.644, -10.798, 20.984], [-18.926, -7.893, 20.984], [-17.209, -4.987, 20.984], [-20.644, -16.609, 20.984], [-18.926, -13.703, 20.984], [-17.209, -10.798, 20.984], [-15.491, -7.893, 20.984], [-13.773, -4.987, 20.984], [-17.209, -16.609, 20.984], [-15.491, -13.703, 20.984], [-13.773, -10.798, 20.984], [-12.056, -7.893, 20.984], [-10.338, -4.987, 20.984], [-24.079, -16.609, 20.984], [-20.477, -14.578, 23.683], [-18.759, -11.672, 23.683], [-17.042, -8.767, 23.683], [-15.324, -5.862, 23.683], [-13.606, -2.956, 23.683], [-17.042, -14.578, 23.683], [-15.324, -11.672, 23.683], [-13.606, -8.767, 23.683], [-11.889, -5.862, 23.683], [-10.171, -2.956, 23.683], [-13.606, -14.578, 23.683], [-22.195, -11.672, 23.683], [-20.477, -8.767, 23.683], [-18.759, -5.862, 23.683], [-17.042, -2.956, 23.683]]}, "structure_relaxed_by_DFT": {"cell_angstrom": [[-10.306, 0.0, 0.0], [-5.153, -14.527, 0.0], [0.0, 0.0, 29.183]], "elements": ["Hf", "Hf", "Hf", "Hf", "Si", "Si", "Si", "Si", "Si", "Si", "Si", "Si", "Hf", "Hf", "Si", "Si", "Si", "Si", "Hf", "Hf", "Si", "Si", "Si", "Si", "Hf", "Hf", "Hf", "Hf", "Si", "Si", "Si", "Si", "Si", "Si", "Si", "Si", "Hf", "Hf", "Hf", "Hf", "Si", "Si", "Si", "Si", "Si", "Si", "Si", "Si", "Hf", "Hf", "Hf", "Hf", "Si", "Si", "Si", "Si", "Si", "Si", "Si", "Si", "Hf", "Hf", "Hf", "Hf", "Si", "Si", "Si", "Si", "Si", "Si", "Si", "Si", "Hf", "Hf", "Si", "Si", "Si", "Si", "Hf", "Hf", "Si", "Si", "Si", "Si", "In", "In", "In", "In", "In", "In", "In", "In", "In", "In", "In", "In", "In", "In", "In", "In", "In", "In", "In", "In", "In", "In", "In", "In", "In", "In", "In", "In", "In", "In", "In", "In", "In", "In", "In", "In", "In", "In", "In", "In", "In", "In", "In", "In", "In", "In", "In", "In", "In", "In", "In", "In", "In", "In", "In", "In", "In", "In", "In", "In"], "positions_angstrom": [[-9.651, -5.792, 5.807], [-4.498, -5.792, 5.807], [-7.074, -1.471, 5.807], [-1.922, -1.471, 5.807], [-9.644, -0.681, 5.5], [-4.491, -0.681, 5.5], [-7.067, -6.581, 5.5], [-12.22, -6.581, 5.5], [-9.581, -10.792, 5.818], [-4.428, -10.792, 5.818], [-7.005, -10.997, 5.82], [-12.158, -10.997, 5.82], [-8.407, -13.024, 6.955], [-13.56, -13.024, 6.955], [-8.412, -8.145, 6.636], [-3.259, -8.145, 6.636], [-8.357, -3.638, 6.901], [-3.204, -3.638, 6.901], [-5.831, -8.766, 6.955], [-10.984, -8.766, 6.955], [-5.835, -13.646, 6.636], [-10.988, -13.646, 6.636], [-5.781, -3.625, 6.9], [-10.934, -3.625, 6.9], [-7.046, -5.776, 8.207], [-12.198, -5.776, 8.207], [-9.622, -1.487, 8.206], [-4.469, -1.487, 8.206], [-7.019, -0.695, 8.241], [-1.866, -0.695, 8.241], [-9.595, -6.57, 8.241], [-4.442, -6.57, 8.241], [-7.079, -10.893, 8.236], [-12.232, -10.893, 8.236], [-9.656, -10.898, 8.235], [-4.503, -10.898, 8.235], [-5.772, -12.995, 9.508], [-10.925, -12.995, 9.508], [-8.348, -8.795, 9.508], [-3.195, -8.795, 9.508], [-5.772, -8.04, 9.508], [-10.925, -8.04, 9.508], [-8.348, -13.75, 9.508], [-13.501, -13.75, 9.508], [-5.772, -3.636, 9.508], [-10.925, -3.636, 9.508], [-8.348, -3.628, 9.508], [-3.195, -3.628, 9.508], [-9.638, -5.765, 10.852], [-4.487, -5.773, 10.843], [-7.079, -1.508, 10.844], [-1.93, -1.512, 10.844], [-9.678, -0.726, 10.78], [-4.528, -0.705, 10.777], [-7.079, -6.522, 10.794], [-12.216, -6.491, 10.757], [-9.628, -10.888, 10.807], [-4.468, -10.895, 10.8], [-7.042, -10.892, 10.782], [-12.213, -10.893, 10.786], [-8.325, -12.991, 12.034], [-13.475, -13.022, 12.021], [-5.728, -8.775, 12.059], [-10.904, -8.794, 12.059], [-8.299, -8.079, 12.224], [-3.151, -8.004, 12.135], [-5.735, -13.684, 12.266], [-10.881, -13.654, 12.266], [-8.359, -3.656, 12.091], [-3.208, -3.653, 12.113], [-5.778, -3.646, 12.12], [-10.93, -3.633, 12.151], [-7.045, -5.852, 13.35], [-12.208, -5.832, 13.29], [-7.09, -0.592, 13.52], [-1.988, -0.633, 13.458], [-7.125, -10.756, 13.281], [-12.184, -10.958, 13.291], [-9.627, -1.445, 13.289], [-4.531, -1.448, 13.261], [-9.677, -6.732, 13.551], [-4.491, -6.616, 13.54], [-9.669, -10.986, 13.339], [-4.544, -11.058, 13.325], [-20.581, -15.902, 16.128], [-19.151, -13.434, 15.158], [-16.946, -8.523, 15.174], [-15.818, -5.479, 16.113], [-13.669, -3.654, 15.004], [-16.252, -15.34, 15.891], [-16.565, -11.855, 15.579], [-13.487, -8.982, 14.84], [-12.124, -6.421, 16.185], [-10.621, -3.737, 15.092], [-13.9, -13.528, 15.232], [-21.796, -11.735, 15.864], [-20.108, -9.038, 15.423], [-18.974, -5.846, 16.077], [-17.772, -3.118, 14.849], [-20.032, -12.503, 18.191], [-18.563, -9.717, 18.116], [-17.15, -6.96, 18.402], [-14.405, -3.573, 18.206], [-18.222, -15.237, 18.175], [-16.759, -12.384, 18.412], [-15.123, -9.534, 17.505], [-13.916, -6.852, 18.426], [-11.187, -3.727, 18.14], [-14.816, -15.415, 18.384], [-13.625, -12.367, 18.153], [-11.823, -9.662, 18.165], [-20.52, -6.94, 18.406], [-17.886, -3.526, 18.097], [-22.079, -15.022, 18.316], [-22.343, -13.683, 20.86], [-20.625, -10.778, 20.86], [-18.908, -7.872, 20.86], [-17.19, -4.967, 20.86], [-20.625, -16.588, 20.86], [-18.908, -13.683, 20.86], [-17.19, -10.778, 20.86], [-15.472, -7.872, 20.86], [-13.755, -4.967, 20.86], [-17.19, -16.588, 20.86], [-15.472, -13.683, 20.86], [-13.755, -10.778, 20.86], [-12.037, -7.872, 20.86], [-10.32, -4.967, 20.86], [-24.061, -16.588, 20.86], [-20.458, -14.557, 23.56], [-18.741, -11.652, 23.56], [-17.023, -8.746, 23.56], [-15.306, -5.841, 23.56], [-13.588, -2.936, 23.56], [-17.023, -14.557, 23.56], [-15.306, -11.652, 23.56], [-13.588, -8.746, 23.56], [-11.87, -5.841, 23.56], [-10.153, -2.936, 23.56], [-13.588, -14.557, 23.56], [-22.176, -11.652, 23.56], [-20.458, -8.746, 23.56], [-18.741, -5.841, 23.56], [-17.023, -2.936, 23.56]]}, "work_of_adhesion_is_capped": "The calculated work to part is larger than the metal's own work of cohesion, so the work of adhesion is the latter. The work to part is the interface's, and a margin of under about 0.1 J/m² doesn't settle which would break first.", "notes_on_the_results": {"warnings": ["The first layer's atoms have moved sideways against one another by 0.8 Å in rms, so that layer has turned or rearranged under the rest of the film, and the results are for that structure. In PET-MAD this placing takes 1.17 J/m² to part, against a median of 1.16 for all 16."]}, "run_times": ["search of a film's placings with PET-MAD (144 atoms): 154 s on 16 vCPUs (AMD EPYC).", "r²SCAN+rVV10 relaxation of a slab, 5 runs (60 to 144 atoms): 113 to 1,282 s each on 16 vCPUs (AMD EPYC, Intel Xeon)."]}